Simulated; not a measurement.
{"formula": "Cu2BeBr4", "space_group": "I-42m", "property": "relaxed structure and formation energy", "method": {"name": "r²SCAN", "program": "dft", "known_error": "On oxides and halides in our tests, it missed measured formation enthalpies by 0.07 eV per atom and volumes by 1% on average. Its competing phases and elements may have used any of our builds. Put on one zero, their energies agreed within 0.13 meV per atom in nine of ten, but about one magnetic run in fifty ended in another state."}, "notes": ["A learned potential took the relaxation's first steps, and DFT finished it. No distortion of lower symmetry was looked for, except any that an order of spins or orbitals brings, so the crystal may be unstable against one.", "The hull is built from a list of measured and predicted phases of these elements, in the same method. Most of those were relaxed by a learned potential and then loosely by DFT, which in a few left the potential's cell as it was.", "In our tests the cohesive energies of 22 transition metals missed by 0.4 eV per atom on average, and a compound carries its elements' errors in proportion.", "The formation energy is relative to fcc Cu, hcp Be and solid Br₂.", "Our list of phases has no other structure of this formula, so none was compared.", "r²SCAN binds monovalent Cu in halides too weakly against divalent Cu and the metal, by 0.3 to 0.5 eV for each Cu atom in our tests against measurement. So it makes the real CuCl, CuBr and CuI unstable, and halides with less Cu too stable.", "r²SCAN puts Cu's and Ag's filled d levels too high, so such a compound's gap is typically 1 to 2 eV too narrow, and can close."], "structure": {"cell": {"a": 5.667, "c": 10.38}, "sites": [["Cu", "4d", 0, 0.5, 0.25], ["Be", "2a", 0, 0, 0], ["Br", "8i", 0.2298, 0.2298, 0.1157]], "relaxed_in": "r²SCAN", "before_relaxation": {"source": "a calculated one, made by putting other elements into a structure from the Materials Project or the Crystallography Open Database and relaxing it with the learned potential PET-OMat", "space_group": "I-42m", "cell": {"a": 5.752, "c": 10.385}, "sites": [["Cu", "4d", 0, 0.5, 0.25], ["Be", "2a", 0, 0, 0], ["Br", "8i", 0.2273, 0.2273, 0.1158]]}}, "values": {"formation_energy_eV_per_atom": -0.685, "energy_above_hull_meV_per_atom": 28, "cohesive_energy_eV_per_atom": 3.1, "band_gap_eV": 2.32, "gap_is_direct": true, "least_direct_gap_eV": 2.32, "density_g_per_cm3": 4.54, "volume_Å3_per_atom": 23.81, "magnetic_order": "none", "dimensions_of_bonding": 3, "is_polar": false, "nearest_neighbours_Å": {"Be–Br": 2.2, "Cu–Br": 2.45}, "neighbours": {"Cu": "4 Br at 2.45 Å [CuBr₄ tetrahedron]", "Be": "4 Br at 2.20 Å [BeBr₄ tetrahedron, angles 107 to 114°]", "Br": "1 Be at 2.20 Å and 2 Cu at 2.45 Å"}, "shortest_distances_of_other_pairs_Å": {"Cu–Be": 3.84}, "lowest_mixture_of_other_formulas": [{"formula": "Cu3Br4", "space_group": "P-43m", "share_of_atoms": 0.5, "formation_energy_eV_per_atom": -0.432, "structure_is_from": "OQMD"}, {"formula": "BeBr2", "space_group": "Ibam", "share_of_atoms": 0.429, "formation_energy_eV_per_atom": -1.159, "structure_is_from": "the Materials Project"}, {"formula": "Cu", "share_of_atoms": 0.071}], "energy_above_that_mixture_meV_per_atom": 28}, "notes_on_the_results": {"notes": ["Through its 4 Br, Cu shares corners with 4 Cu (Cu–Br–Cu 110°) and 4 Be. Through its 4 Br, Be shares corners with 8 Cu.", "No moments survive from a start with parallel spins.", "The band gap is direct, at Γ."]}, "run_times": {"relaxation_and_ground_state": ["r²SCAN single point, 2 runs (7 atoms): 7 s (75 k-points, spin-polarised) and 7 s (245 k-points) on 4 vCPUs (Intel Xeon).", "r²SCAN relaxation (7 atoms, 75 k-points, 4 steps): 7 s on 4 vCPUs (Intel Xeon).", "r²SCAN single point with band energies, 2 runs (7 atoms, 75 k-points): 4 s (bands at 3 k-points) and 6 s (bands at 50 k-points) on 4 vCPUs.", "Together these used 2.1 vCPU-minutes."]}}